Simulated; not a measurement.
{"formula": "TiCoSb", "space_group": "F-43m", "property": "quasiparticle band gap", "method": {"name": "G₀W₀ from r²SCAN with the DFT code's correction for the incomplete basis, without phonons or spin–orbit coupling, but for the values that name the coupling", "program": "The DFT code, with the basis correction from", "known_error": "In our tests on 9 compounds of Fe, Co or Ni, G₀W₀ from r²SCAN with the basis correction and the self-energy's diagonal alone missed 9 measured band gaps by 0.3 eV on average (by 35% in the median) and by 0.4 at worst, and was too wide in 8 and too narrow in 1. Spin–orbit coupling was included in 7 of those tests."}, "notes": ["If the gap lies between d levels of Co, it is among the least sure in GW, and can change by over 0.5 eV with the functional that GW starts from.", "For the gap with spin–orbit coupling, each band edge is moved as the coupling moves it in r²SCAN."], "caution": "Some of these results are doubtful; see the notes after them.", "structure": {"cell": {"a": 5.853}, "sites": [["Ti", "4a", 0, 0, 0], ["Co", "4c", 0.25, 0.25, 0.25], ["Sb", "4b", 0.5, 0.5, 0.5]], "relaxed_in": "r²SCAN", "starting_structure": "a calculated one from the Materials Project"}, "values": {"band_gap_eV": 1.31, "gap_type": "indirect", "valence_top_at": "L", "conduction_bottom_at": "X", "least_direct_gap_eV": 1.94, "least_direct_gap_at": "X", "numerical_error_eV": 0.25, "quasiparticle_weight_at_valence_top": 0.69, "quasiparticle_weight_at_conduction_bottom": null, "gap_between_the_same_states_in_r²SCAN_eV": null, "gap_between_the_same_states_with_bare_exchange_eV": null, "band_gap_with_spin_orbit_eV": 1.3, "least_direct_gap_with_spin_orbit_eV": 1.93}, "ground_state": {"method": "r²SCAN", "program": "dft", "energy_above_hull_meV_per_atom": 0, "band_gap_eV": 1.2, "band_gap_with_spin_orbit_eV": 1.18, "magnetic_order": "none"}, "notes_on_the_results": {"notes": ["In r²SCAN the valence-band top is at Γ, where G₀W₀'s band is too near its own top to tell which is higher.", "On 343 k-points, with the screening and the empty bands cut off at 100 eV, G₀W₀'s gap is an unconverged 1.45 eV at the final edges' k-points. Extrapolating the mesh, from 128 and 343 points, changes that by 0.00 eV. The DFT code's own correction for the incomplete basis, taken from two further runs on that finer mesh, one without it and one with it and with the program's own choice of bands and screening cutoff, changes it by −0.14 eV. An edge lies between the mesh's points, where the correction is interpolated. The numerical error is about ±0.25 eV, mostly from the basis. The basis's share of that error isn't measured for this crystal, but is taken as 40% of the correction, and at least 0.25 eV.", "The correction brings another state to the conduction bottom, at a k-point that only the coarser mesh has, so its change is estimated from like states. Its weight Z and the gaps between the same states aren't given.", "The compact d levels of Co and Ti converge very slowly with the basis in GW, so where they form a band edge, the gap rests on the DFT code's correction for that basis, and may be off by a few tenths of an eV. Its accuracy isn't established for Co and Ti, where the error may be larger.", "Spin–orbit coupling changes r²SCAN's gap by under 0.02 eV.", "As is usual, this G₀W₀ takes only the self-energy's diagonal, and linearises the quasiparticle equation. The weights Z are from the runs without the basis correction.", "The DFT code gives the quasiparticle levels and their correction for the basis, and our own scripts extrapolate them in k-points and interpolate them onto a denser mesh of k-points."]}, "run_times": {"this_property": ["G₀W₀@r²SCAN quasiparticle energies with their ground state, 2 runs (3 atoms, 136 bands, 100 eV screening cutoff): 10 s (128 k-points) and 25 s (7×7×7 k-mesh) on 4 vCPUs (AMD EPYC).", "r²SCAN single point with band energies, 2 runs (3 atoms, 6×6×6 k-mesh): 5 s (bands at 19 k-points) and 5 s (bands at 2 k-points) on 4 vCPUs.", "G₀W₀@r²SCAN quasiparticle energies without the basis correction, with their ground state (3 atoms, 7×7×7 k-mesh, 136 bands, 100 eV screening cutoff): 25 s on 4 vCPUs (Intel Xeon).", "G₀W₀@r²SCAN quasiparticle energies with the basis correction, with their ground state (3 atoms, 7×7×7 k-mesh, 108 bands, 100 eV screening cutoff): 29 s on 4 vCPUs (Intel Xeon).", "r²SCAN+SOC single point with band energies (3 atoms, 6×6×6 k-mesh, with a search for the band edges over many further k-points): 5 s on 4 vCPUs (Intel Xeon 6975P-C).", "Together these used 6.9 vCPU-minutes."]}}